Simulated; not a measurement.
{"formula": "Li3Ni2SbO6", "space_group": "C2/m", "property": "electric field gradients and quadrupole couplings", "method": {"name": "r²SCAN+U (U = 2.4 eV on Ni)", "program": "our DFT code", "known_error": "In our tests on 74 crystals, none a known magnet or with a U, 83 quadrupole couplings lay typically 10% from the measured ones, but small ones can be far off, and in four salts with nearly degenerate d orbitals Fe's Mössbauer splittings were mostly 1.6 to 3 times too large."}, "notes": ["The gradients are for atoms at rest. Vzz is the tensor's principal value of largest size. A coupling is the size of eQVzz/h, for the isotope's tabulated quadrupole moment Q (Stone, IAEA, INDC(NDS)-0833, 2021). A site's number counts its element's sites in the structure's order.", "Spin–orbit coupling is left out, which can move the gradients at and beside Sb. In our tests it moved some heavy elements' by next to nothing, and Bi's in Bi₂Se₃ by over half.", "The gradient at Ni is less sure than the known error says. In our repeats of gradients over 0.3 × 10²¹ V/m² that passed our other checks, our DFT code's and VASP's sizes differed by over a quarter at 17 of 48 sites of Ni and 12 of 44 of Ir, against 4% of all others.", "The gradients are those of the magnetic state, whose order, uneven filling of the orbitals or slight distortion can give a site a gradient or an asymmetry that the structure's symmetry forbids. Where it makes a site's atoms differ, the largest is given. An NQR line leaves out the hyperfine field of that order, which would split it.", "The remaining notes are on the crystal's structure and ground state.", "In our tests on oxides of divalent Mn or Ni, the gap in r²SCAN with a U was mostly too narrow, by up to 1.8 eV.", "r²SCAN+U can choose the wrong magnetic order, or give one to a crystal that really has none."], "caution": "Some of these results are doubtful; see the notes after them.", "values": {"sites": {"Li1": {"Vzz_1e21_V_per_m2": 0.087, "asymmetry": 0.71, "isotope": "7Li", "quadrupole_coupling_size_MHz": 0.085, "highest_NQR_line_MHz": 0.046}, "Li2": {"Vzz_1e21_V_per_m2": 0.058, "asymmetry": 0.92, "isotope": "7Li", "quadrupole_coupling_size_MHz": 0.056, "highest_NQR_line_MHz": 0.032}, "Ni": {"Vzz_1e21_V_per_m2": 0.56, "asymmetry": 0.36, "isotope": "61Ni", "quadrupole_coupling_size_MHz": 2.18, "highest_NQR_line_MHz": 1.11}, "Sb": {"Vzz_1e21_V_per_m2": -2.55, "asymmetry": 0.83, "Vzz_axis": "at 18° to its shortest bond (to O)", "isotope": "121Sb", "quadrupole_coupling_size_MHz": 33.4, "highest_NQR_line_MHz": 9.08}, "O1": {"Vzz_1e21_V_per_m2": 5.76, "asymmetry": 0.28, "isotope": "17O", "quadrupole_coupling_size_MHz": 3.56, "highest_NQR_line_MHz": 1.05}, "O2": {"Vzz_1e21_V_per_m2": 5.46, "asymmetry": 0.2, "isotope": "17O", "quadrupole_coupling_size_MHz": 3.38, "highest_NQR_line_MHz": 1.01}}}, "structure": {"cell": {"a": 5.181, "b": 8.964, "c": 5.135, "beta": 109.74}, "sites": [["Li", "2a", 0, 0, 0], ["Li", "4g", 0, 0.3248, 0], ["Ni", "4h", 0, 0.1664, 0.5], ["Sb", "2d", 0, 0.5, 0.5], ["O", "4i", 0.2578, 0, 0.7287], ["O", "8j", 0.237, 0.3404, 0.7333]], "relaxed_in": "r²SCAN+U (U = 2.4 eV on Ni)", "starting_structure": "a measured one from the Crystallography Open Database"}, "ground_state": {"method": "r²SCAN+U", "program": "our DFT code", "energy_above_hull_meV_per_atom": 0, "magnetic_order": "antiferromagnetic"}, "notes_on_the_results": {"notes": ["By Löwdin's projections, Sb's p orbital along the axis of Vzz holds 0.62 electrons, and the two across it 0.62 each on average. These counts move charge from anions to cations, so they compare only between sites with like neighbours, and to about 0.03 electron. In our tests an imbalance of under 0.2 electron followed the gradient poorly.", "Where the asymmetry is near 1, Vzz's sign and axis say little.", "The remaining notes are on the crystal's structure and ground state.", "Learned potentials relaxed some other structures of this formula and put them higher, and DFT didn't calculate them, so one may still be lower."]}, "run_times": {"this_property": ["Our DFT code, r²SCAN+U single point with electric field gradients (24 atoms, 180 k-points, spin-polarised): 33 s on 16 vCPUs (AMD EPYC).", "Our DFT code, r²SCAN+U single point (24 atoms, 180 k-points, spin-polarised): 44 s on 16 vCPUs (AMD EPYC).", "Together these used 21 vCPU-minutes."]}}